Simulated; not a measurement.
{"formula": "Cu3Sn", "space_group": "Cmcm", "property": "vacancy", "of": {"defect": "Sn vacancy", "site": ["Sn", "4c", 0, 0.9335, 0.25], "ends_as": "Cu on Sn's site beside a vacancy of Cu", "charge": 0}, "method": {"name": "r²SCAN supercell, relaxed in a fixed cell", "program": "dft", "known_error": "In 25 pure metals the vacancy's energy was 0.3 eV from the measured one on average and up to 1.1 eV off; no alloy or metallic compound was checked, and of magnetic compounds only two oxides, whose O vacancies were 0.3 and 0.9 eV too high."}, "notes": ["It is in a supercell of 160 atoms that repeats every 10.2 Å.", "An element's sites are numbered in the order in which the structure lists them.", "The values leave out spin–orbit coupling.", "The remaining notes are on the crystal's structure and ground state.", "r²SCAN puts grey tin, the reference for Sn, about 0.1 eV per atom too far below white tin, the metal (against the real difference in Mehl et al., arXiv:2010.07168). So a metal's formation energy can be about 0.1 eV too high for each Sn atom, as our fit to measured intermetallics also finds, with a wide scatter. That changes its energy above the hull only where elemental Sn is a competing phase."], "caution": "Some of these results are doubtful; see the notes after them.", "values": {"formation_energy_with_its_atom_put_in_its_element_eV": 0.77, "the_same_with_no_atom_moved_eV": 1.82, "element_as": "grey Sn (space group Fd-3m)", "change_of_net_moment_muB": 0.0}, "structure": {"cell": {"a": 5.496, "b": 47.866, "c": 4.269}, "sites": [["Cu", "4c", 0, 0.0301, 0.25], ["Cu", "4c", 0, 0.1291, 0.25], ["Cu", "4c", 0, 0.2295, 0.25], ["Cu", "4c", 0, 0.3298, 0.25], ["Cu", "4c", 0, 0.4306, 0.25], ["Cu", "8g", 0.2366, 0.9843, 0.25], ["Cu", "8g", 0.2429, 0.5843, 0.25], ["Cu", "8g", 0.2451, 0.6845, 0.25], ["Cu", "8g", 0.2464, 0.7846, 0.25], ["Cu", "8g", 0.2486, 0.8845, 0.25], ["Sn", "4c", 0, 0.534, 0.25], ["Sn", "4c", 0, 0.6345, 0.25], ["Sn", "4c", 0, 0.7346, 0.25], ["Sn", "4c", 0, 0.8344, 0.25], ["Sn", "4c", 0, 0.9335, 0.25]], "relaxed_in": "r²SCAN", "starting_structure": "a measured one from the Crystallography Open Database"}, "ground_state": {"method": "r²SCAN", "program": "dft", "energy_above_hull_meV_per_atom": 31, "magnetic_order": "none"}, "notes_on_the_results": {"notes": ["Of the sites that DFT relaxed, the cheapest is Sn5.", "Relaxing moves the nearest atoms: 12 Cu by 0.08 to 2.67 Å inwards. One Cu atom moves into the empty site and leaves its own, so the defect is an antisite beside a vacancy of Cu. The distances that shorten by 0.4 Å or more, to under 3.6 Å, are 1 Cu–Cu from 3.81 to 2.57 Å, 1 Cu–Cu from 3.92 to 2.57 Å, 1 Cu–Cu from 4.27 to 2.59 Å, 2 Cu–Cu from 4.75 to 2.62 Å and 2 Cu–Cu from 5.16 to 2.63 Å.", "A learned potential (PET-OMat) gave DFT its first guesses. It also pushed the atoms around this vacancy to look for other minima, and the lowest that it reached in that way led DFT to the form that counts. Such a search can miss a still lower one. Also relaxed: Sn2 from a pushed guess, 0.04 eV higher (its largest move is Cu's 2.69 Å and its tightest new contact is Cu–Cu at 2.58 Å); Sn4 from a pushed guess, 0.04 eV higher (its largest move is Cu's 2.70 Å and its tightest new contact is Cu–Cu at 2.58 Å); Sn3 from a pushed guess, 0.06 eV higher (its largest move is Cu's 2.70 Å and its tightest new contact is Cu–Cu at 2.58 Å); Sn1 from a pushed guess, 0.12 eV higher; Sn5 from its first guess, 0.71 eV higher; Sn4 from its first guess, 0.77 eV higher; Sn2 from its first guess, 0.79 eV higher; Sn3 from its first guess, 0.79 eV higher; Sn1 from its first guess, 0.81 eV higher.", "The crystal lies above a mixture that has elemental Sn, so Sn's chemical potential in it may be above the element's, which would raise the energy by as much."]}, "run_times": {"this_property": ["Choice of a supercell: 1 s on 16 vCPUs (Intel Xeon).", "The learned potential PET-OMat, relaxations of a supercell with a vacancy (159 atoms, 5 defect positions): 2.1 min on 16 vCPUs (Intel Xeon).", "r²SCAN relaxation in a fixed cell, 11 runs (9 k-points): from 53 min (159 atoms, 5 steps) to 2.7 h (159 atoms, 4 steps) on 16 vCPUs, summing to 23 h.", "r²SCAN single point, 15 runs (159 atoms): from 18 min (9 k-points, spin-polarised) to 91 min (75 k-points) on 32 vCPUs, summing to 11 h.", "r²SCAN single point, 16 runs: from 2.1 min (40 atoms, 300 k-points) to 2.1 h (159 atoms, 9 k-points, spin-polarised) on 16 vCPUs, summing to 19 h.", "r²SCAN single point (40 atoms, 36 k-points): 2.8 min on 4 vCPUs (Intel Xeon).", "Together these used 1020 vCPU-hours.", "Its runs, timed or not, include those on the perfect crystal, but not any shared ones behind its element's energy."]}}